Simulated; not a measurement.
{"formula": "GeO2", "space_group": "P4_2/mnm", "property": "relaxed structure and ground state", "method": {"name": "RPBE", "program": "dft", "in_general": "The crystal is relaxed with density functional theory in a plane-wave PAW code, using RPBE, a GGA functional, with spin. DFT starts from a learned potential's guess (PET-MAD or PET-OMat) where that lies near the starting structure, and from the starting structure too where the guess goes far. A few collinear magnetic orders are tried wherever a moment survives, and the relaxation keeps the starting symmetry unless such an order lowers it. All this is at 0 K, for perfectly ordered crystals, without zero-point energy, spin–orbit coupling, a Hubbard U or long-range dispersion forces."}, "values": {"volume_Å3_per_atom": 10.0, "density_g_per_cm3": 5.79, "formation_energy_eV_per_atom": -1.384, "band_gap_eV": 1.05, "least_direct_gap_eV": 1.05, "magnetic_order": "none"}, "structure": {"cell": {"a": 4.537, "c": 2.915}, "sites": [["Ge", "2a", 0, 0, 0], ["O", "4f", 0.308, 0.308, 0]], "relaxed_in": "RPBE", "starting_structure": "a measured one from the Crystallography Open Database", "before_relaxation": {"space_group": "P4_2/mnm", "cell": {"a": 4.397, "c": 2.863}, "sites": [["Ge", "2a", 0, 0, 0], ["O", "4f", 0.3063, 0.3063, 0]]}}, "measured": ["Measured at an unlisted temperature: a = 4.397 Å and c = 2.863 Å (Haines et al., Physics and Chemistry of Minerals, 2000; COD 9006849). The relaxed volume is 8.4% larger. In the measured cell, the relaxed fractional coordinates put every atom within 0.02 Å of its measured place."], "notes_on_the_results": {"notes": ["Relaxed GeO₂: space group P4_2/mnm, 6 atoms in the primitive cell, 10.00 Å³ per atom, 5.79 g/cm³", "Neighbours: Ge has 6 O (4 at 1.91 and 2 at 1.98 Å) [GeO₆ octahedron, angles 80 to 100°]. O has 3 Ge (2 at 1.91 and 1 at 1.98 Å). The shortest Ge–Ge distance is 2.91 Å.", "Formation energy: −1.384 eV per atom, from Ge (space group Fd-3m) and O₂ molecules.", "Magnetism: no moments survive from a start with parallel spins.", "Band gap (RPBE): 1.05 eV, direct, at Γ."]}, "run_times": {"this_calculation": ["RPBE single point, 2 runs (6 atoms): 3 s (576 k-points) and 4 s (160 k-points, spin-polarised) on 4 vCPUs (Intel Xeon).", "RPBE relaxation (6 atoms, 160 k-points, 7 steps): 8 s on 4 vCPUs (Intel Xeon).", "RPBE single point with band energies, 2 runs (6 atoms, 144 k-points): 2 s (bands at 3 k-points) and 4 s (bands at 118 k-points) on 4 vCPUs (Intel Xeon).", "Together these used 84 vCPU-seconds."]}}